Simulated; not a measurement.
{"series": "The ions of B(NMe2)ₙ, in the gas", "what_changes": "the number of NMe2 ligands, n", "about": "These values are gathered from the members' own records, and the series may have further members that aren't given here. A pair of members is compared in the methods that have both. The methods disagree on it if two put it in opposite orders, each by more than any stated margin, and it's otherwise too close to tell if one is within that margin. Signs are counted likewise. A percentage is null where the mean size is within the margin. Agreement between methods doesn't show that they're right.", "quantities": [{"quantity": "the vertical ionisation energy, in eV", "methods_and_checks": ["Single points in PySCF, in a triple-zeta basis with diffuse functions (quadruple zeta for CCSD(T)), on ωB97X-D3(BJ) structures, with a shared spin–orbit shift and, unless the value is vertical, zero-point energy. A member may never have been made. The check that follows covers only the members that are marked as within it. On 58 measured vertical ionisation energies of main-group molecules (all closed-shell, and mostly halides, hydrides and organics), ωB97M-V is off by a mean of 0.14 eV (1.3%), which passes the limit of 3% that was set beforehand, as do its trends."], "members": [{"member": "B(NMe2)", "note": "It's within the check.", "ωB97M-V": 8.56, "PBE0-D3(BJ)": 8.27, "r²SCAN-D4": 8.13, "B2GP-PLYP-D3(BJ)": 8.33, "CCSD(T)": 8.53}, {"member": "B(NMe2)2", "ωB97M-V": 6.4, "PBE0-D3(BJ)": 6.57, "r²SCAN-D4": 6.6, "B2GP-PLYP-D3(BJ)": 6.44, "CCSD(T)": 6.43}], "agreement": {"margin": 0.05, "all methods": {"on_each_member's_sign": {"agree": 2, "disagree": 0}, "on_each_pair's_order": {"agree": 1, "disagree": 0}}, "PBE0-D3(BJ) against ωB97M-V": {"on_each_member's_sign": {"agree": 2, "disagree": 0}, "on_each_pair's_order": {"agree": 1, "disagree": 0}, "mean_difference": -0.06, "mean_absolute_difference_as_percent_of_the_mean_size": 3.1, "mean_absolute_difference_in_changes_between_members_as_percent_of_their_mean_size": 21.3}, "r²SCAN-D4 against ωB97M-V": {"on_each_member's_sign": {"agree": 2, "disagree": 0}, "on_each_pair's_order": {"agree": 1, "disagree": 0}, "mean_difference": -0.115, "mean_absolute_difference_as_percent_of_the_mean_size": 4.2, "mean_absolute_difference_in_changes_between_members_as_percent_of_their_mean_size": 29.2}, "B2GP-PLYP-D3(BJ) against ωB97M-V": {"on_each_member's_sign": {"agree": 2, "disagree": 0}, "on_each_pair's_order": {"agree": 1, "disagree": 0}, "mean_difference": -0.095, "mean_absolute_difference_as_percent_of_the_mean_size": 1.8, "mean_absolute_difference_in_changes_between_members_as_percent_of_their_mean_size": 12.5}, "CCSD(T) against ωB97M-V": {"on_each_member's_sign": {"agree": 2, "disagree": 0}, "on_each_pair's_order": {"agree": 1, "disagree": 0}, "mean_difference": 0.0, "mean_absolute_difference_as_percent_of_the_mean_size": 0.4, "mean_absolute_difference_in_changes_between_members_as_percent_of_their_mean_size": 2.8}}}, {"quantity": "the adiabatic ionisation energy, in eV", "methods_and_checks": ["Single points in PySCF, in a triple-zeta basis with diffuse functions (quadruple zeta for CCSD(T)), on ωB97X-D3(BJ) structures, with a shared spin–orbit shift and, unless the value is vertical, zero-point energy. A member may never have been made. Each ion has the lowest form that any start reached. Other isomers weren't searched for, and may lie lower. The check that follows covers only the members that are marked as within it. On 34 measured adiabatic ionisation energies of main-group molecules (mostly small hydrides, halides and alkyls, and none of Ga, In, Sn or Zn), ωB97M-V is off by a mean of 0.16 eV (1.6%), which passes the limit of 3% that was set beforehand, as do its trends."], "members": [{"member": "B(NMe2)", "ωB97M-V": 8.43, "PBE0-D3(BJ)": 8.16, "r²SCAN-D4": 8.02, "B2GP-PLYP-D3(BJ)": 8.2, "CCSD(T)": 8.42}, {"member": "B(NMe2)2", "ωB97M-V": 4.81, "PBE0-D3(BJ)": 5.02, "r²SCAN-D4": 5.1, "B2GP-PLYP-D3(BJ)": 4.85, "CCSD(T)": 4.93}], "agreement": {"margin": 0.05, "all methods": {"on_each_member's_sign": {"agree": 2, "disagree": 0}, "on_each_pair's_order": {"agree": 1, "disagree": 0}}, "PBE0-D3(BJ) against ωB97M-V": {"on_each_member's_sign": {"agree": 2, "disagree": 0}, "on_each_pair's_order": {"agree": 1, "disagree": 0}, "mean_difference": -0.03, "mean_absolute_difference_as_percent_of_the_mean_size": 3.6, "mean_absolute_difference_in_changes_between_members_as_percent_of_their_mean_size": 13.3}, "r²SCAN-D4 against ωB97M-V": {"on_each_member's_sign": {"agree": 2, "disagree": 0}, "on_each_pair's_order": {"agree": 1, "disagree": 0}, "mean_difference": -0.06, "mean_absolute_difference_as_percent_of_the_mean_size": 5.3, "mean_absolute_difference_in_changes_between_members_as_percent_of_their_mean_size": 19.3}, "B2GP-PLYP-D3(BJ) against ωB97M-V": {"on_each_member's_sign": {"agree": 2, "disagree": 0}, "on_each_pair's_order": {"agree": 1, "disagree": 0}, "mean_difference": -0.095, "mean_absolute_difference_as_percent_of_the_mean_size": 2.0, "mean_absolute_difference_in_changes_between_members_as_percent_of_their_mean_size": 7.5}, "CCSD(T) against ωB97M-V": {"on_each_member's_sign": {"agree": 2, "disagree": 0}, "on_each_pair's_order": {"agree": 1, "disagree": 0}, "mean_difference": 0.055, "mean_absolute_difference_as_percent_of_the_mean_size": 1.0, "mean_absolute_difference_in_changes_between_members_as_percent_of_their_mean_size": 3.6}}}, {"quantity": "the peak of the total cross section for ionisation by electrons, in Å²", "methods_and_checks": ["The binary-encounter-Bethe (BEB) model, on PySCF's Hartree–Fock orbitals with its threshold moved to DFT's ionisation energy, or on G₀W₀'s levels from ωB97X-D3(BJ). Both have core potentials beyond Ne. On 13 measured peak cross sections of main-group molecules (etchants, CO2 and halides of Si, Ga, Ge and Sn), BEB on Hartree–Fock's levels is off by a mean of 1.54 Å² (20.6%), and it misses the limits that were set beforehand (20% in values, 50% in their differences, and 85% of those with the right sign). On those 13, BEB on G₀W₀'s levels is off by 22.7%, and misses the limits too. On 7 more (alcohols, oxides of nitrogen and C2H2), which are too few to judge, the two are off by 12.5% and 20.6%, or 16.1% and 19.5% with a rough value for SiMe4."], "members": [{"member": "B(NMe2)", "BEB on Hartree–Fock's levels": 9.39, "BEB on G₀W₀'s levels": 10.1}, {"member": "B(NMe2)2", "BEB on Hartree–Fock's levels": 17.3, "BEB on G₀W₀'s levels": 19.3}], "agreement": {"BEB on G₀W₀'s levels against BEB on Hartree–Fock's levels": {"on_each_member's_sign": {"agree": 2, "disagree": 0}, "on_each_pair's_order": {"agree": 1, "disagree": 0}, "mean_difference": 1.35, "mean_absolute_difference_as_percent_of_the_mean_size": 10.2, "mean_absolute_difference_in_changes_between_members_as_percent_of_their_mean_size": 16.3}}}, {"quantity": "the mean static electronic polarisability, in Å³", "methods_and_checks": ["ωB97M-V without its VV10 term, in PySCF, with all electrons in x2c-TZVPPall and diffuse functions. The polarisability is the electronic part alone, from the dipole in small static fields. The check that follows covers only the members that are marked as within it. On 16 measured polarisabilities (of hydrides, halides, three metallocenes and OsO4), ωB97M-V is off by a mean of 0.31 Å³ (3.6%), which passes the limit of 6% that was set beforehand, as do its trends."], "members": [{"member": "B(NMe2)", "ωB97M-V": 8.22}, {"member": "B(NMe2)2", "ωB97M-V": 13.6}]}]}